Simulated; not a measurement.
{"formula": "Tl2SmTbS4", "space_group": "P2/m", "property": "refractive index and optical absorption", "method": {"name": "r²SCAN+rVV10 by independent particles, moved to HSE06's gap, without excitons, local fields, phonons or spin–orbit coupling", "program": "our DFT code", "known_error": "We have no test with 4f electrons held in the core, and in our tests on 54 other crystals with direct gaps over 1.2 eV, it missed the refractive index measured below the gap by 3% on average."}, "notes": ["If p, d or f levels of Tl form a band edge, spin–orbit coupling mixes them, which can brighten a weak or forbidden transition, though not one that parity forbids, and can shrink the spread between polarisations. The 4f electrons of Sm and Tb are held in the core, so every transition from or to them is missing, and the real crystal can absorb light below these onsets.", "Spin–orbit coupling, which is left out, narrows the band gap by an estimated 0.06 eV, but hardly changes the least direct one.", "The onsets share the error of HSE06's gap. In our tests on six semiconductors with 4f electrons in the core, HSE06's gap was narrower than the measured one, mostly an edge of absorption, by 0.35 eV on average and by up to 0.6.", "Coordinates of k are in the reciprocal axes of the conventional cell.", "The remaining notes are on the crystal's structure and ground state.", "Sm and Tb are calculated as trivalent, with their 4f electrons held in the core, so those moments and levels are left out. Their PAW files are pslibrary's, regenerated with an added f projector that was set by agreement with VASP.", "Sm's empty 4f level may really lie below the conduction band, and narrow the gap.", "The gap in r²SCAN+rVV10 is typically 20 to 30% too narrow, by our tests.", "The ground state's values with spin–orbit coupling are our DFT code's without it, plus the changes that VASP finds in r²SCAN, since our DFT code can't add it with our PAW files that hold 4f electrons in the core."], "structure": {"cell": {"a": 7.004, "b": 4.043, "c": 7.806, "beta": 107.4}, "sites": [["Tl", "1a", 0, 0, 0], ["Tl", "1e", 0.5, 0.5, 0], ["Sm", "1f", 0, 0.5, 0.5], ["Tb", "1g", 0.5, 0, 0.5], ["S", "2m", 0.2386, 0, 0.7037], ["S", "2n", 0.27, 0.5, 0.2981]], "relaxed_in": "r²SCAN+rVV10", "starting_structure": "a calculated one from the Alexandria database"}, "values": {"refractive_index_at_long_wavelengths": 2.59, "electronic_permittivity": 6.68, "refractive_index_at_589_nm": 2.77, "refractive_index_at_589_nm_by_polarisation": {"along b": 2.74, "along a": 2.74, "perpendicular to the ab plane": 2.82}, "birefringence_at_long_wavelengths": 0.059, "birefringence_at_589_nm": 0.074, "abbe_number": null, "onset_of_direct_absorption_at_1_per_μm_eV": 3.12, "onset_above_band_gap_eV": 0.96, "onset_of_direct_absorption_at_10_per_μm_eV": 3.75, "direct_absorption_at_589_nm_per_μm": 0, "efficiency_of_an_ideal_solar_cell_0.5_μm_thick_by_direct_absorption_percent": 2.5}, "ground_state": {"method": "r²SCAN+rVV10", "program": "our DFT code", "energy_above_hull_meV_per_atom": 1, "magnetic_order_without_4f_moments": "none"}, "notes_on_the_results": {"notes": ["Every transition is moved up by 0.44 eV, which makes the least direct gap 2.28 eV, as in HSE06. The band gap in HSE06 is 2.16 eV, and without phonons nothing is absorbed between the two.", "The transition across r²SCAN+rVV10's least direct gap, at the zone-boundary point k = (0, 0, 0.5), is forbidden or nearly so: its Kane energy 2|p|²/m is under 0.01 eV. The first transition at that point whose mean Kane energy is 1 eV or more lies 1.72 eV higher.", "Direct absorption that is under 1 per μm, but can still matter in a thick piece, begins at the least direct gap of 2.28 eV.", "Some polarisation reaches 1 per μm at 3.08 eV, and at 3.23 eV all of them do, a spread of 0.16 eV. The first polarisation lies nearly perpendicular to the ab plane and the last along a, 83° apart.", "Up to 9 eV, the mean ε₂, smoothed by 0.1 eV, has peaks of 14 at 5.1 eV and 3.4 at 8.1 eV.", "The mean index rises by 0.1564 from 656 to 486 nm, for an Abbe number of 11.3, which doesn't count, since the crystal absorbs at or near those wavelengths.", "Sunlight (AM1.5G) offers 11.3 mA/cm² above the band gap of 2.16 eV, of which a film 500 nm thick on a mirror, with no reflection at its front, absorbs 1.5 by direct transitions. With only the radiative loss of a perfect absorber with that gap, a film's efficiency would be 2.5%."]}, "run_times": {"this_property": ["Our DFT code, HSE06 single point with band energies (8 atoms, 50 k-points, bands at 5 k-points): 95 s on 16 vCPUs (Intel Xeon).", "Our DFT code, r²SCAN+rVV10 single point with independent-particle optics (8 atoms, 80 k-points, 85 bands, k·p interpolation between the k-points): 59 s on 4 vCPUs (Intel Xeon).", "Our DFT code, r²SCAN+rVV10 single point with independent-particle optics (8 atoms, 80 k-points, 1 k-point for the optics, 25 empty bands): 28 s on 4 vCPUs (Intel Xeon).", "Together these used 31 vCPU-minutes."]}}